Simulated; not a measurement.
{"formula": "NaCaBiCl6", "space_group": "P-31c", "property": "electric field gradients and quadrupole couplings", "method": {"name": "r²SCAN+rVV10", "program": "dft", "known_error": "In our tests on 74 crystals, 83 quadrupole couplings of various elements lay typically 10% from the measured ones, and within 25% four times in five, though small ones can be far off."}, "notes": ["The gradients are for atoms at rest. Vzz is the tensor's principal value of largest size. A coupling is the size of eQVzz/h, for the isotope's tabulated quadrupole moment Q (Stone, IAEA, INDC(NDS)-0833, 2021, and for Bi arXiv:2503.19488). The gradients are calculated with harder PAW data than usual, which can change the gradients at elements other than Bi by about a tenth.", "Spin–orbit coupling is left out, which can move the gradients at and beside Bi. In our tests it moved some heavy elements' by next to nothing, and Bi's in Bi₂Se₃ by over half.", "The remaining notes are on the crystal's structure and ground state.", "Without spin–orbit coupling, the gap in r²SCAN+rVV10 of a compound of Pb, Bi or Po can be far wider than the real one, as it is in PbTe and Bi₂Te₃.", "With spin–orbit coupling a gap in r²SCAN+rVV10 is usually too narrow, so it needn't be nearer the real one than the gap without."], "structure": {"cell": {"a": 6.937, "c": 11.981}, "sites": [["Na", "2b", 0, 0, 0], ["Ca", "2c", "1/3", "2/3", 0.25], ["Bi", "2d", "2/3", "1/3", 0.25], ["Cl", "12i", 0.0006, 0.3448, 0.6251]], "relaxed_in": "r²SCAN+rVV10", "starting_structure": "a calculated one from the Alexandria database"}, "values": {"sites": {"Na": {"Vzz_1e21_V_per_m2": 0.109, "asymmetry": 0.0, "isotope": "23Na", "quadrupole_coupling_size_MHz": 0.274, "highest_NQR_line_MHz": 0.137}, "Ca": {"Vzz_1e21_V_per_m2": 0.62, "asymmetry": 0.0, "isotope": "43Ca", "quadrupole_coupling_size_MHz": 0.614, "highest_NQR_line_MHz": 0.132}, "Bi": {"Vzz_1e21_V_per_m2": 3.76, "asymmetry": 0.0, "Vzz_axis": "along c", "isotope": "209Bi", "quadrupole_coupling_size_MHz": 38.4, "highest_NQR_line_MHz": 6.4}, "Cl": {"Vzz_1e21_V_per_m2": 8.7, "asymmetry": 0.69, "isotope": "35Cl", "quadrupole_coupling_size_MHz": 17.2, "highest_NQR_line_MHz": 9.25}}}, "ground_state": {"method": "r²SCAN+rVV10", "program": "dft", "energy_above_hull_meV_per_atom": 8, "magnetic_order": "none"}, "notes_on_the_results": {"notes": ["By Löwdin's projections, Bi's p orbital along the axis of Vzz holds 0.59 electrons, and the two across it 0.60 each on average. These counts move charge from anions to cations, so they compare only between sites with like neighbours, and to about 0.03 electron. In our tests an imbalance of under 0.2 electron followed the gradient poorly."]}, "run_times": {"this_property": ["r²SCAN+rVV10 single point with electric field gradients (18 atoms, 81 k-points, 800 eV cutoff): 1.8 min on 4 vCPUs (Intel Xeon).", "r²SCAN+rVV10 single point (18 atoms, 81 k-points): 55 s on 4 vCPUs (Intel Xeon).", "Together these used 11 vCPU-minutes."]}}